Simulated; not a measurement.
{"formula": "Ag6(PF6)F6", "space_group": "R-3", "property": "plasma frequency and Fermi velocity", "method": {"name": "r²SCAN", "program": "The DFT code and BoltzTraP2 26.3.1", "known_error": "In our tests on 28 metals, its plasma frequencies missed the measured ones by 13% in the median and were mostly too high, most of all in the magnets Fe and FeSn, at 1.7 and 2.6 times the measured."}, "notes": ["BoltzTraP2 interpolated the bands from 1074 irreducible k-points. The sums over the Fermi surface are at 300 K, without spin–orbit coupling. The plasma frequency is Drude's, unscreened. All electrons are taken to have one mean free path λ, which isn't calculated. Correlations that make electrons heavier are left out.", "These are the figures of the magnetic order that is given, and can change much with that order.", "The remaining notes are on the crystal's structure and ground state.", "Without a U, r²SCAN can turn an insulating oxide or halide with moments into a metal.", "r²SCAN can give a metal moments that are too large, or that the real one lacks, and can choose the wrong order."], "caution": "The crystal's structure or ground state is in some doubt; see the notes after the results.", "structure": {"cell": {"a": 10.162, "c": 9.774}, "sites": [["Ag", "18f", 0.0343, 0.2412, 0.6434], ["P", "3a", 0, 0, 0], ["F", "18f", 0.0174, 0.2319, 0.3926], ["F", "18f", 0.0571, 0.1492, 0.9045]], "relaxed_in": "r²SCAN", "starting_structure": "a calculated one from the Open Quantum Materials Database"}, "values": {"plasma_frequency_eV": 0.44, "rms_fermi_velocity_1e5_m_per_s": 0.58, "resistivity_times_mean_free_path_1e-16_ohm_m2": 158, "lowest_plasma_frequency_eV": 0.26, "highest_plasma_frequency_eV": 0.5, "resistivity_times_mean_free_path_along_best_axis_1e-16_ohm_m2": 122, "resistivity_times_mean_free_path_along_worst_axis_1e-16_ohm_m2": 388, "spin_polarisation_of_current_percent": -99}, "ground_state": {"method": "r²SCAN", "program": "dft", "energy_above_hull_meV_per_atom": 36, "magnetic_order": "ferromagnetic", "kind_of_order_is_decided_in_this_method": false}, "notes_on_the_results": {"notes": ["The plasma frequency is 0.50 eV in the ab plane and 0.26 along c, with a root mean square of 0.44.", "The resistivity times λ is 122 × 10⁻¹⁶ Ω m² in the ab plane and 388 along c, with a harmonic mean of 158.", "The mean plasma frequency is 0.03 eV for the majority spin and 0.44 eV for the minority spin, which add in squares. In these sums the two spins have 0.00 and 0.33 states per eV and atom. With one relaxation time, the current's spin polarisation is 99%, in favour of the minority spin.", "The remaining notes are on the crystal's structure and ground state.", "The magnetic order is undecided, since a rougher run with opposed spins, which are slight within the atomic spheres, ended near or below parallel spins and wasn't followed up.", "The ground state's Fermi level lies about 0.2 eV below a gap of about 1.5 eV, with 1 hole between them for every 19 atoms."]}, "run_times": {"this_property": ["r²SCAN single point with band energies, 9 runs (19 atoms, 320 k-points, spin-polarised): from 19 s (bands at 50 k-points) to 94 s (bands at 358 k-points) on 16 vCPUs (AMD EPYC), summing to 9.6 min.", "BoltzTraP2, band interpolation and Boltzmann transport, 4 runs (19 atoms, 8 bands): from 4 s (50 irreducible k-points) to 8 s (1,074 irreducible k-points) on 4 vCPUs (AMD EPYC), summing to 21 s.", "Together these used 2.6 vCPU-hours."]}}